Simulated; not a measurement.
{"formula": "CaNbSbO6", "space_group": "P-31c", "property": "spin–orbit splittings at the band edges", "method": {"name": "r²SCAN with spin–orbit coupling", "program": "dft", "known_error": "In our tests on 11 semiconductors with no atom heavier than tellurium, r²SCAN's split-off energies were typically 5% under the measured ones (in Carrier and Wei, arXiv:cond-mat/0403409), while its gaps are usually too narrow, and its spin splittings have had only one test against measurement (Sakano et al., arXiv:1205.3005)."}, "notes": ["The bands, and so the gap, were made self-consistent with spin–orbit coupling, with no atom moved.", "The crystal has an inversion, which with time reversal keeps every level twofold, so no band's spins are split.", "Coordinates of k are in the reciprocal axes of the conventional cell.", "The remaining notes are on the crystal's structure and ground state.", "In a wide-gap oxide of Ti, V, Nb, Ta, Mo or W, the gap in r²SCAN is typically 0 to 15% below the measured edge of absorption, by our tests."], "values": {"r²SCAN_gap_without_the_coupling_eV": 3.36, "r²SCAN_gap_with_the_coupling_eV": 3.36, "valence_top_at": "near k = (0.49, −0.22, 0.44)", "conduction_bottom_at": "Γ", "valence_spin_splitting_meV": 0, "valence_spin_splitting_coefficient_α_eV_Å": 0, "conduction_spin_splitting_meV": 0, "conduction_spin_splitting_coefficient_α_eV_Å": 0}, "structure": {"cell": {"a": 5.291, "c": 9.946}, "sites": [["Ca", "2b", 0, 0, 0], ["Nb", "2c", "1/3", "2/3", 0.25], ["Sb", "2d", "2/3", "1/3", 0.25], ["O", "12i", 0.0016, 0.3717, 0.6413]], "relaxed_in": "r²SCAN", "starting_structure": "a calculated one from the Alexandria database"}, "ground_state": {"method": "r²SCAN", "program": "dft", "energy_above_hull_meV_per_atom": 68, "magnetic_order": "none"}, "notes_on_the_results": {"notes": ["Without the coupling, neither edge is a threefold level that lies clear of the other bands, so no split-off energy is given."]}, "run_times": {"this_property": ["r²SCAN+SOC single point with band energies (18 atoms, 48 k-points, with a search for the band edges over many further k-points): 16 s on 16 vCPUs (AMD EPYC)."]}}